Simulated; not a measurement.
{"formula": "K2Mn(SeO4)2·2H2O", "space_group": "P-1", "property": "infrared spectrum", "method": {"name": "r²SCAN+U (U = 1.7 eV on Mn), from the harmonic vibrations at Γ and the Born charges, with those charges from Berry phases, and with the electronic permittivity in HSE06", "program": "dft", "known_error": "In our tests of r²SCAN on 200 measured infrared and Raman lines of 41 crystals, half of the frequencies were within 1.6% and nine in ten within 7%, soft ones worst, but no intensity was compared with a measurement; none of those tests was on a magnet."}, "notes": ["In our tests HSE06's electronic permittivity was 5% below the measured one in MnO, and 7 to 25% below PBEsol+U's in four oxides.", "By symmetry, the optical modes are 27Ag, seen in Raman spectra alone; and 27Au, seen in infrared spectra alone.", "Only a few kinds of bond are examined in naming a mode's motion, so it may also stretch others.", "The lines are at their harmonic, transverse frequencies. Stability away from Γ wasn't calculated. Intensities are areas, averaged over directions and for a mole of the formula as it's written. A relative one has the largest as 100, and is null where symmetry forbids the line. Only the main shares of the kinetic energy are given.", "Harmonic stretches of bonds to H lie several per cent above the real ones.", "The remaining notes are on the crystal's structure and ground state.", "In our tests on oxides of divalent Mn or Ni, the gap in r²SCAN with a U was mostly too narrow, by up to 1.8 eV.", "r²SCAN+U can choose the wrong magnetic order, or give one to a crystal that really has none."], "caution": "Some of these results are doubtful; see the notes after them.", "values": {"infrared_active_lines": 27, "strongest_line_cm-1": 3554, "its_intensity_km_per_mol": 2209, "total_intensity_km_per_mol": 10702, "highest_polar_longitudinal_frequency_cm-1": 3579, "lines": [{"frequency_cm-1": 49, "symmetry": "Ag", "relative_intensity": null, "raman_active": true, "kinetic_energy": "K 52%, O 40%"}, {"frequency_cm-1": 60, "symmetry": "Ag", "relative_intensity": null, "raman_active": true, "kinetic_energy": "O 48%, Se 44%", "motion": "shifts SeO₄ groups"}, {"frequency_cm-1": 84, "symmetry": "Au", "relative_intensity": 3, "raman_active": false, "kinetic_energy": "O 54%, K 35%"}, {"frequency_cm-1": 90, "symmetry": "Ag", "relative_intensity": null, "raman_active": true, "kinetic_energy": "Se 37%, O 34%, K 29%", "motion": "shifts SeO₄ groups"}, {"frequency_cm-1": 93, "symmetry": "Au", "relative_intensity": 2, "raman_active": false, "kinetic_energy": "O 45%, K 41%"}, {"frequency_cm-1": 105, "symmetry": "Au", "relative_intensity": 0, "raman_active": false, "kinetic_energy": "O 69%, K 16%", "motion": "turns SeO₄ groups"}, {"frequency_cm-1": 111, "symmetry": "Ag", "relative_intensity": null, "raman_active": true, "kinetic_energy": "O 66%, Se 27%"}, {"frequency_cm-1": 120, "symmetry": "Au", "relative_intensity": 0, "raman_active": false, "kinetic_energy": "Mn 48%, O 24%, K 21%"}, {"frequency_cm-1": 122, "symmetry": "Ag", "relative_intensity": null, "raman_active": true, "kinetic_energy": "K 65%, O 30%"}, {"frequency_cm-1": 136, "symmetry": "Ag", "relative_intensity": null, "raman_active": true, "kinetic_energy": "O 49%, K 31%, Se 19%"}, {"frequency_cm-1": 141, "symmetry": "Ag", "relative_intensity": null, "raman_active": true, "kinetic_energy": "K 62%, O 25%"}, {"frequency_cm-1": 143, "symmetry": "Au", "relative_intensity": 3, "raman_active": false, "kinetic_energy": "K 56%, O 26%"}, {"frequency_cm-1": 155, "symmetry": "Au", "relative_intensity": 5, "raman_active": false, "kinetic_energy": "K 51%, O 38%"}, {"frequency_cm-1": 161, "symmetry": "Ag", "relative_intensity": null, "raman_active": true, "kinetic_energy": "O 77%"}, {"frequency_cm-1": 165, "symmetry": "Au", "relative_intensity": 8, "raman_active": false, "kinetic_energy": "O 43%, Mn 28%, K 19%"}, {"frequency_cm-1": 183, "symmetry": "Ag", "relative_intensity": null, "raman_active": true, "kinetic_energy": "O 66%, K 26%", "motion": "turns SeO₄ groups"}, {"frequency_cm-1": 193, "symmetry": "Au", "relative_intensity": 3, "raman_active": false, "kinetic_energy": "Mn 45%, O 43%"}, {"frequency_cm-1": 200, "symmetry": "Au", "relative_intensity": 4, "raman_active": false, "kinetic_energy": "O 67%"}, {"frequency_cm-1": 204, "symmetry": "Ag", "relative_intensity": null, "raman_active": true, "kinetic_energy": "O 85%"}, {"frequency_cm-1": 215, "symmetry": "Au", "relative_intensity": 6, "raman_active": false, "kinetic_energy": "O 65%, Mn 28%"}, {"frequency_cm-1": 230, "symmetry": "Ag", "relative_intensity": null, "raman_active": true, "kinetic_energy": "O 86%", "motion": "shifts H₂O groups"}, {"frequency_cm-1": 238, "symmetry": "Au", "relative_intensity": 3, "raman_active": false, "kinetic_energy": "O 71%, Mn 17%"}, {"frequency_cm-1": 312, "symmetry": "Ag", "relative_intensity": null, "raman_active": true, "kinetic_energy": "O 91%", "motion": "shifts H₂O groups"}, {"frequency_cm-1": 319, "symmetry": "Ag", "relative_intensity": null, "raman_active": true, "kinetic_energy": "O 96%", "motion": "bends SeO₄ groups"}, {"frequency_cm-1": 330, "symmetry": "Au", "relative_intensity": 4, "raman_active": false, "kinetic_energy": "O 79%, Mn 18%", "motion": "stretches Mn–O"}, {"frequency_cm-1": 343, "symmetry": "Au", "relative_intensity": 0, "raman_active": false, "kinetic_energy": "O 85%", "motion": "bends SeO₄ groups"}, {"frequency_cm-1": 354, "symmetry": "Ag", "relative_intensity": null, "raman_active": true, "kinetic_energy": "O 98%", "motion": "bends SeO₄ groups"}, {"frequency_cm-1": 373, "symmetry": "Au", "relative_intensity": 4, "raman_active": false, "kinetic_energy": "O 93%", "motion": "bends SeO₄ groups"}, {"frequency_cm-1": 381, "symmetry": "Au", "relative_intensity": 14, "raman_active": false, "kinetic_energy": "O 76%, Se 22%", "motion": "bends SeO₄ groups"}, {"frequency_cm-1": 392, "symmetry": "Au", "relative_intensity": 13, "raman_active": false, "kinetic_energy": "O 69%, Se 26%", "motion": "bends SeO₄ groups"}, {"frequency_cm-1": 397, "symmetry": "Ag", "relative_intensity": null, "raman_active": true, "kinetic_energy": "O 71%, Se 22%", "motion": "bends SeO₄ groups"}, {"frequency_cm-1": 411, "symmetry": "Ag", "relative_intensity": null, "raman_active": true, "kinetic_energy": "O 72%, Se 19%", "motion": "bends SeO₄ groups"}, {"frequency_cm-1": 429, "symmetry": "Au", "relative_intensity": 15, "raman_active": false, "kinetic_energy": "O 74%, Se 16%", "motion": "bends SeO₄ groups"}, {"frequency_cm-1": 429, "symmetry": "Ag", "relative_intensity": null, "raman_active": true, "kinetic_energy": "O 72%", "motion": "bends SeO₄ groups"}, {"frequency_cm-1": 490, "symmetry": "Au", "relative_intensity": 5, "raman_active": false, "kinetic_energy": "H 89%", "motion": "turns H₂O groups"}, {"frequency_cm-1": 492, "symmetry": "Ag", "relative_intensity": null, "raman_active": true, "kinetic_energy": "H 68%, O 28%", "motion": "turns H₂O groups"}, {"frequency_cm-1": 710, "symmetry": "Ag", "relative_intensity": null, "raman_active": true, "kinetic_energy": "H 94%", "motion": "turns H₂O groups"}, {"frequency_cm-1": 737, "symmetry": "Au", "relative_intensity": 20, "raman_active": false, "kinetic_energy": "H 92%", "motion": "turns H₂O groups"}, {"frequency_cm-1": 794, "symmetry": "Au", "relative_intensity": 61, "raman_active": false, "kinetic_energy": "H 51%, O 42%"}, {"frequency_cm-1": 809, "symmetry": "Ag", "relative_intensity": null, "raman_active": true, "kinetic_energy": "O 80%, Se 20%", "motion": "stretches Se–O antisymmetrically"}, {"frequency_cm-1": 819, "symmetry": "Au", "relative_intensity": 19, "raman_active": false, "kinetic_energy": "O 77%", "motion": "stretches Se–O"}, {"frequency_cm-1": 830, "symmetry": "Ag", "relative_intensity": null, "raman_active": true, "kinetic_energy": "O 96%", "motion": "stretches Se–O"}, {"frequency_cm-1": 835, "symmetry": "Au", "relative_intensity": 24, "raman_active": false, "kinetic_energy": "O 78%", "motion": "stretches Se–O"}, {"frequency_cm-1": 860, "symmetry": "Au", "relative_intensity": 22, "raman_active": false, "kinetic_energy": "O 70%, Se 17%", "motion": "stretches Se–O antisymmetrically"}, {"frequency_cm-1": 862, "symmetry": "Ag", "relative_intensity": null, "raman_active": true, "kinetic_energy": "O 77%, Se 21%", "motion": "stretches Se–O antisymmetrically"}, {"frequency_cm-1": 872, "symmetry": "Ag", "relative_intensity": null, "raman_active": true, "kinetic_energy": "H 67%, O 27%", "motion": "turns H₂O groups"}, {"frequency_cm-1": 902, "symmetry": "Au", "relative_intensity": 30, "raman_active": false, "kinetic_energy": "O 74%, Se 18%", "motion": "stretches Se–O antisymmetrically"}, {"frequency_cm-1": 911, "symmetry": "Ag", "relative_intensity": null, "raman_active": true, "kinetic_energy": "O 60%, H 24%, Se 15%", "motion": "stretches Se–O antisymmetrically"}, {"frequency_cm-1": 1652, "symmetry": "Ag", "relative_intensity": null, "raman_active": true, "kinetic_energy": "H 93%", "motion": "bends H₂O groups"}, {"frequency_cm-1": 1655, "symmetry": "Au", "relative_intensity": 23, "raman_active": false, "kinetic_energy": "H 93%", "motion": "bends H₂O groups"}, {"frequency_cm-1": 3413, "symmetry": "Ag", "relative_intensity": null, "raman_active": true, "kinetic_energy": "H 94%", "motion": "stretches O–H"}, {"frequency_cm-1": 3413, "symmetry": "Au", "relative_intensity": 90, "raman_active": false, "kinetic_energy": "H 95%", "motion": "stretches O–H"}, {"frequency_cm-1": 3553, "symmetry": "Ag", "relative_intensity": null, "raman_active": true, "kinetic_energy": "H 94%", "motion": "stretches O–H"}, {"frequency_cm-1": 3554, "symmetry": "Au", "relative_intensity": 100, "raman_active": false, "kinetic_energy": "H 94%", "motion": "stretches O–H"}]}, "structure": {"cell": {"a": 5.669, "b": 6.516, "c": 7.494, "alpha": 109.82, "beta": 97.27, "gamma": 105.22}, "sites": [["K", "2i", 0.2762, 0.6802, 0.2688], ["Mn", "1a", 0, 0, 0], ["H", "2i", 0.1324, -0.0163, 0.6801], ["H", "2i", 0.1478, 0.1546, 0.3976], ["Se", "2i", 0.3653, 0.6915, 0.7723], ["O", "2i", 0.0331, 1.0085, 0.2988], ["O", "2i", 0.1577, 0.7186, 0.9094], ["O", "2i", 0.269, 0.4273, 0.6091], ["O", "2i", 0.3967, 0.881, 0.6697], ["O", "2i", 0.3627, 0.2635, 0.0847]], "relaxed_in": "r²SCAN+U (U = 1.7 eV on Mn)", "starting_structure": "a measured one from the Crystallography Open Database"}, "ground_state": {"method": "r²SCAN+U", "program": "dft", "energy_above_hull_meV_per_atom": 0, "magnetic_order": "antiferromagnetic"}, "notes_on_the_results": {"notes": ["The second strongest line, at 3413 cm⁻¹, is 90% as strong as the strongest, so a small error could make them change places.", "The Born charges, as means over directions and each element's atoms, are 1.22 for K, 2.41 for Mn, 0.60 for H, 3.16 for Se and −1.36 for O. A line's dipole needn't follow from the mean Born charges, since their principal values run from 1.61 to 3.02 for Mn, from 0.33 to 1.09 for H and from −2.34 to −0.88 for O."]}, "run_times": {"this_property": ["r²SCAN+U finite-difference Γ-point phonons with their ground state (38 atoms, 24 k-points, spin-polarised): 29 min on 16 vCPUs (AMD EPYC).", "r²SCAN+U single point with Berry-phase polarisation, 58 runs (38 atoms, 36 k-points, spin-polarised): 20 to 50 s each on 16 vCPUs (AMD EPYC), summing to 32 min.", "HSE06 single point (38 atoms, 6 k-points, spin-polarised): 35 s on 16 vCPUs (AMD EPYC).", "HSE06 DFPT permittivity and Born charges with their ground state (38 atoms, 6 k-points, further k-points of its own for the field's response, spin-polarised): 5.0 min on 32 vCPUs (AMD EPYC).", "Together these used 19 vCPU-hours."]}}